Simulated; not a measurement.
{"series": "Core levels after a step on hydroxylated monoclinic ZrO₂(001), with 7.5 bridging OH per nm²: HfL₄ binds at O–H and loses L as HL", "what_changes": "the ligand L", "about": "These values are gathered from the members' own records, and the series may have further members that aren't given here. A pair of members is compared in the methods that have both. The methods disagree on it if two put it in opposite orders, each by more than any stated margin, and it's otherwise too close to tell if one is within that margin. Signs are counted likewise. A percentage is null where the mean size is within the margin. Agreement between methods doesn't show that they're right.", "quantities": [{"quantity": "Hf 4f7/2 binding energy from the clean face's vacuum level, in eV", "methods_and_checks": ["Plane-wave PAW DFT in VASP 6.6.1, as the difference of total energies with and without a core hole, corrected on a surface for the hole's periodic images. Each functional takes the same structure, which r²SCAN+rVV10 in our DFT code relaxed, mostly from a learned potential's proposal. Each element's binding energies are tied to one measured line, so the functionals' agreement on their size shows little, and it's their changes between members that test them. The runs have a frozen core, and on our test molecules r²SCAN's 2p shifts of Al, Si, P and S were on average 6 to 7% larger than all-electron PySCF's, by up to 0.6 eV, and some metals' were off by as large a share or more. A small shift whose initial- and final-state parts nearly cancel can be off by a larger one. A member with unlike atoms of an element gives the sort that its note names. Unless the quantity names an element, that atom can be of another element from one member to the next, as the one that binds comes first. Outside metals each face has its own zero, its vacuum level, so a change of binding energy between faces includes that of their potentials, and spectra wouldn't show it as it stands. Members can differ in their site and coverage, and their own records have the known errors."], "members": [{"member": "Cl", "note": "4f7/2 of Hf in Cl3Hf, bonded to 3 Cl, and to 3 O of the surface; its sort is unchecked against measurements", "r²SCAN": 21.8, "HSE06": 21.82, "PBEsol": 21.37}, {"member": "NMe₂", "note": "4f7/2 of Hf in C6H18HfN3, bonded to 3 N, and to 3 O of the surface; its sort is unchecked against measurements", "r²SCAN": 20.42, "HSE06": 20.41, "PBEsol": 20.08}], "agreement": {"margin": 0.1, "all methods": {"on_each_member's_sign": {"agree": 2, "disagree": 0}, "on_each_pair's_order": {"agree": 1, "disagree": 0}}, "HSE06 against r²SCAN": {"on_each_member's_sign": {"agree": 2, "disagree": 0}, "on_each_pair's_order": {"agree": 1, "disagree": 0}, "mean_difference": 0.005, "mean_absolute_difference_as_percent_of_the_mean_size": 0.1, "mean_absolute_difference_in_changes_between_members_as_percent_of_their_mean_size": 2.2}, "PBEsol against r²SCAN": {"on_each_member's_sign": {"agree": 2, "disagree": 0}, "on_each_pair's_order": {"agree": 1, "disagree": 0}, "mean_difference": -0.385, "mean_absolute_difference_as_percent_of_the_mean_size": 1.8, "mean_absolute_difference_in_changes_between_members_as_percent_of_their_mean_size": 6.5}}}, {"quantity": "shift from the substrate's own line, of a surface atom that the species has changed, in eV", "methods_and_checks": ["Plane-wave PAW DFT in VASP 6.6.1, as the difference of total energies with and without a core hole, corrected on a surface for the hole's periodic images. Each functional takes the same structure, which r²SCAN+rVV10 in our DFT code relaxed, mostly from a learned potential's proposal. Each element's binding energies are tied to one measured line, so the functionals' agreement on their size shows little, and it's their changes between members that test them. The runs have a frozen core, and on our test molecules r²SCAN's 2p shifts of Al, Si, P and S were on average 6 to 7% larger than all-electron PySCF's, by up to 0.6 eV, and some metals' were off by as large a share or more. A small shift whose initial- and final-state parts nearly cancel can be off by a larger one. A member with unlike atoms of an element gives the sort that its note names. Unless the quantity names an element, that atom can be of another element from one member to the next, as the one that binds comes first. Outside metals each face has its own zero, its vacuum level, so a change of binding energy between faces includes that of their potentials, and spectra wouldn't show it as it stands. Members can differ in their site and coverage, and their own records have the known errors."], "members": [{"member": "Cl", "note": "1s of surface O bonded to 2 Zr, and to Hf of the species; the mean of 1 at -0.21 and 1 at 0.26 in r²SCAN; its sort is unchecked against measurements", "r²SCAN": 0.02, "HSE06": 0.03, "PBEsol": 0.01}, {"member": "NMe₂", "note": "1s of surface O bonded to 2 Zr, and to Hf of the species; its sort is unchecked against measurements", "r²SCAN": -0.38, "HSE06": -0.4, "PBEsol": -0.39}], "agreement": {"margin": 0.1, "all methods": {"on_each_member's_sign": {"agree": 1, "disagree": 0, "too_close_to_tell": 1}, "on_each_pair's_order": {"agree": 1, "disagree": 0}}, "HSE06 against r²SCAN": {"on_each_member's_sign": {"agree": 1, "disagree": 0, "too_close_to_tell": 1}, "on_each_pair's_order": {"agree": 1, "disagree": 0}, "mean_difference": -0.005, "mean_absolute_difference_as_percent_of_the_mean_size": 7.5, "mean_absolute_difference_in_changes_between_members_as_percent_of_their_mean_size": 7.5}, "PBEsol against r²SCAN": {"on_each_member's_sign": {"agree": 1, "disagree": 0, "too_close_to_tell": 1}, "on_each_pair's_order": {"agree": 1, "disagree": 0}, "mean_difference": -0.01, "mean_absolute_difference_as_percent_of_the_mean_size": 5.0, "mean_absolute_difference_in_changes_between_members_as_percent_of_their_mean_size": 0.0}}}]}